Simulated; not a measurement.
{"formula": "TaPdGe", "space_group": "Pnma", "property": "electric field gradients and quadrupole couplings", "method": {"name": "r²SCAN", "program": "our DFT code", "known_error": "In our tests on 74 crystals, 83 quadrupole couplings of various elements lay typically 10% from the measured ones, and within 25% four times in five, though small ones can be far off."}, "notes": ["The gradients are for atoms at rest. Vzz is the tensor's principal value of largest size. A coupling is the size of eQVzz/h, for the isotope's tabulated quadrupole moment Q (Stone, IAEA, INDC(NDS)-0833, 2021).", "Spin–orbit coupling is left out, which can move the gradients at and beside Ta. In our tests it moved some heavy elements' by next to nothing, and Bi's in Bi₂Se₃ by over half.", "The gradient at Pd is what is left of large parts that cancel. In our repeats of gradients over 0.3 × 10²¹ V/m² that passed our other checks, our DFT code's and VASP's sizes differed by over a quarter at 3 of 36 sites of Pd and 12 of 55 of Pt."], "caution": "Some of these results are doubtful; see the notes after them.", "structure": {"cell": {"a": 6.568, "b": 3.749, "c": 7.679}, "sites": [["Ta", "4c", 0.0278, 0.25, 0.1533], ["Pd", "4c", 0.1486, 0.25, 0.5648], ["Ge", "4c", 0.2717, 0.25, 0.8639]], "relaxed_in": "r²SCAN", "starting_structure": "a calculated one from the Alexandria database"}, "values": {"sites": {"Ta": {"Vzz_1e21_V_per_m2": -5.84, "asymmetry": 0.26, "isotope": "181Ta", "quadrupole_coupling_size_MHz": 448, "highest_NQR_line_MHz": 95.2}, "Pd": {"Vzz_1e21_V_per_m2": -2.01, "asymmetry": 0.48, "isotope": "105Pd", "quadrupole_coupling_size_MHz": 32.1, "highest_NQR_line_MHz": 9.25}, "Ge": {"Vzz_1e21_V_per_m2": 2.47, "asymmetry": 0.23, "Vzz_axis": "at 19° to its shortest bond (to Pd)", "isotope": "73Ge", "quadrupole_coupling_size_MHz": 11.7, "highest_NQR_line_MHz": 1.94}}}, "ground_state": {"method": "r²SCAN", "program": "our DFT code", "energy_above_hull_meV_per_atom": 66, "magnetic_order": "none"}, "notes_on_the_results": {"notes": ["By Löwdin's projections, Ge's p orbital along the axis of Vzz holds 1.04 electrons, and the two across it 1.06 each on average. These counts move charge from anions to cations, so they compare only between sites with like neighbours, and to about 0.03 electron. In our tests an imbalance of under 0.2 electron followed the gradient poorly.", "At Ta and Pd, a coarser mesh of k-points may change the gradient by up to a quarter, or by 0.04 × 10²¹ V/m² where it is small."]}, "run_times": {"this_property": ["Our DFT code, r²SCAN single point with electric field gradients, 2 runs (12 atoms): 9 s (480 k-points) and 14 s (1,008 k-points) on 16 vCPUs (AMD EPYC).", "Our DFT code, r²SCAN single point (12 atoms, 480 k-points): 19 s on 16 vCPUs (AMD EPYC).", "Together these used 11 vCPU-minutes."]}}